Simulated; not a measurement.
{"material": "amorphous Ge₃₇As₂₆Ga₆S₃₁", "nominal_atomic_percent": {"As": 26.0, "Ga": 6.0, "Ge": 37.0, "S": 31.0}, "how_its_cells_were_made": "A learned potential (a NEP) cooled 6 melts of about 100 atoms (starting temperature 1200 K) at 0.7 K/ps, under 0.3 GPa, and another, PET-MAD, annealed them. VASP, in r²SCAN+rVV10 without spin, then relaxed each glass's atoms and volume at 0 K. The melts were cooled under a load, which was chosen to bring six trial glasses near their measured densities. So fast a quench leaves more disorder than a real glass has, and the composition may really crystallise or unmix.", "cell": "Number 5 of 6. One cell's values scatter about the glass's.", "atoms_in_the_cell": {"As": 26, "Ga": 6, "Ge": 37, "S": 31}, "structure": {"method": "A learned potential's quench, last relaxed in r²SCAN+rVV10 by our DFT code.", "cubic_cell_side_angstrom": 13.346, "positions_angstrom": {"As": [[5.75, 8.01, 13.1], [11.98, 10.31, 0.39], [2.61, 9.36, 9.11], [11.12, 0.26, 0.4], [11.25, 9.19, 4.44], [2.02, 10.04, 6.82], [11.31, 11.54, 3.77], [6.27, 10.31, 7.72], [9.61, 9.3, 7.67], [7.16, 12.56, 8.16], [11.99, 9.4, 6.87], [8.29, 0.17, 12.37], [9.7, 7.57, 11.38], [6.91, 2.17, 12.88], [5.05, 11.45, 11.57], [8.97, 3.58, 12.63], [8.18, 9.42, 10.73], [8.34, 5.37, 8.47], [11.93, 4.43, 10.0], [10.93, 3.94, 2.85], [6.23, 7.86, 10.57], [1.02, 6.21, 7.13], [5.8, 2.04, 10.61], [11.64, 2.86, 8.13], [3.73, 1.29, 11.84], [1.53, 7.94, 5.51]], "Ga": [[3.12, 5.27, 2.42], [2.39, 1.39, 9.83], [3.74, 0.69, 6.77], [3.89, 7.3, 5.38], [8.92, 5.58, 6.11], [1.08, 10.77, 0.63]], "Ge": [[4.98, 9.84, 9.75], [6.61, 13.03, 10.58], [13.08, 4.39, 1.83], [10.45, 6.25, 9.3], [9.16, 3.0, 8.27], [10.14, 2.84, 10.62], [2.53, 3.34, 12.48], [6.9, 10.19, 12.75], [12.03, 7.01, 7.48], [7.36, 7.83, 2.23], [11.97, 1.66, 11.82], [10.87, 12.64, 5.95], [8.1, 6.0, 12.77], [6.22, 0.07, 3.92], [2.32, 1.86, 3.5], [2.63, 6.86, 8.81], [8.9, 9.1, 5.33], [0.0, 0.79, 1.29], [4.6, 3.62, 5.73], [4.37, 10.53, 6.1], [12.76, 8.92, 2.3], [12.85, 12.29, 8.9], [2.84, 4.91, 10.53], [12.83, 3.91, 6.24], [7.0, 3.62, 2.89], [3.61, 8.87, 1.16], [9.48, 11.76, 7.85], [11.85, 2.36, 4.49], [7.48, 12.11, 0.93], [0.89, 10.68, 10.5], [9.02, 11.23, 2.76], [0.08, 6.74, 1.27], [7.66, 1.67, 6.49], [10.04, 2.38, 1.21], [0.27, 2.85, 13.34], [5.62, 5.13, 13.11], [11.84, 8.54, 12.06]], "S": [[2.47, 9.62, 12.64], [12.91, 13.11, 6.75], [8.77, 6.1, 1.56], [12.72, 6.53, 12.53], [8.26, 1.63, 2.33], [5.19, 2.26, 3.72], [4.14, 12.57, 5.05], [2.34, 6.77, 0.91], [5.42, 2.13, 7.4], [9.28, 9.15, 1.92], [11.23, 5.79, 5.63], [1.37, 4.2, 3.45], [2.38, 2.28, 5.82], [1.36, 9.9, 2.79], [3.93, 3.74, 0.88], [4.87, 9.15, 4.5], [10.03, 1.12, 4.98], [0.17, 0.64, 10.48], [0.05, 0.85, 3.59], [7.8, 10.93, 4.66], [7.77, 3.8, 5.21], [1.73, 12.92, 0.67], [7.78, 7.24, 4.94], [4.77, 5.95, 3.69], [10.66, 12.38, 9.62], [4.51, 6.65, 7.55], [5.5, 12.6, 1.81], [2.31, 3.45, 8.89], [2.86, 12.96, 8.51], [5.08, 5.01, 10.92], [12.59, 9.08, 10.04]]}}, "density": {"method": "The volume that VASP's r²SCAN+rVV10 gave after the learned potential's quench.", "known_error": "It was about 4% under the measured density in 32 chalcogenide glasses and films.", "g_per_cm3": 4.22}, "thermal_conductivity": {"method": "Calculated by the harmonic theory of Allen and Feldman, in r²SCAN+rVV10 without spin, by our plane-wave PAW DFT code. That relaxed the cell's atoms again at its volume, to 0.003 eV/Å, and found its force constants by perturbation theory, at 420 eV and Γ. They were interpolated to 4×4×4 wavevectors. The long-ranged forces of the Born charges are left out in this cell, and the levels there are smeared by 0.05 eV. A mode's diffusivity sums its couplings to the others by the heat flux, and we gave that sum's delta function a Gaussian's standard deviation of 0.55 meV, which is four spacings of the lower half of the modes. The modes have Bose–Einstein statistics, and the structure is frozen at every temperature. Anharmonicity, the long free paths of sound waves, any electrons' heat and a film's interfaces are left out.", "known_error": "It usually reads low, and it failed its check on changes. For about 35 chalcogenide glasses and films at room temperature, it gave a median of about 0.75 of the measured value, and 0.6 to 1.15 for eight in ten. Most bulk selenides read about 0.7, as did Ge₂Sb₂Te₅, the best-measured film, while one laboratory's films and two Te-rich glasses mostly read high. It followed the changes among bulk Ge–Ga–Se glasses, but among like tellurides it did worse than assuming none. Other temperatures are unchecked, and many such glasses soften or crystallise below 600 K.", "at_300_k_w_per_m_k": 0.258, "along_x_y_and_z_at_300_k_w_per_m_k": [0.249, 0.266, 0.257], "by_temperature_w_per_m_k": {"100 K": 0.217, "150 K": 0.239, "200 K": 0.249, "250 K": 0.255, "300 K": 0.258, "400 K": 0.261, "500 K": 0.262, "600 K": 0.263}, "notes_on_the_results": {"cautions": ["Its response to a field was very uneven, or off by over 10% by the program's estimate, so it was run again without the field."]}}, "run_times": ["r²SCAN+rVV10 relaxation, perturbation theory with a field and Allen–Feldman sums in our DFT code (100 atoms): 912 s on 16 vCPUs (AMD EPYC).", "r²SCAN+rVV10 relaxation, perturbation theory and Allen–Feldman sums in our DFT code (100 atoms): 822 s on 16 vCPUs (AMD EPYC)."]}